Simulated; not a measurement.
{"material": "LaZn₄ on 6H-SiC(0001)", "family": "contacts to silicon carbide", "design": {"semiconductor": "6H-SiC", "face": "(0001)", "contact": "LaZn4"}, "name": "LaZn₄ on 6H-SiC(0001)", "semiconductor": "6H-SiC", "semiconductor_face": "(0001)", "contact": "LaZn4", "contact_structure": "relaxed from COD 2018489", "contact_space_group": "Cmcm", "spin": "none, so any magnetic order is left out", "terminating_element": null, "segregated_element": null, "method": "Periodic cells of alternating semiconductor and contact, each with two interfaces and its own orientation of the contact, which takes the strain. The learned potential PET-MAD chose each cell's endings and arrangement. Our DFT code then relaxed all but the semiconductor's middle in r²SCAN (PAW, 480 eV). A barrier joins r²SCAN's Fermi level to the bulk's HSE06 band edges through the electrostatic potential in that middle, with spin–orbit coupling in the valence edge. It is the named face's, and the interface energy is the mean of that face's and the opposite one's. The interface energy is against the bulk semiconductor and the strained contact, whose strain energy is the learned potential's, at the chemical potentials given, which are in the middle of any range that is left free, and against the pure element for any added atoms. That with no reservoir has each cell at the potentials that favour it least, of those that the two crystals allow. A relaxation has settled once its forces are under 0.12 eV/Å and the next step promises under 0.03 eV, or once they are under 0.35 eV/Å and two steps have gained under 0.03 eV.", "check_against_measurements": {"summary": "This method failed its comparison with measurements on such contacts. Against 8 published barriers of cleanly laid or reacted contacts on bare 6H-SiC, it was 0.39 eV off (root mean square), and 0.18 eV too high on average. Seven more, on oxygen-covered 3C-SiC, were 0.71 eV too low. Over all 15, the difference between two contacts was 0.51 eV off, which is worse than the 0.41 eV of predicting none, and had the right sign in only 12 of 23 pairs that differ by 0.2 eV or more. Most compounds, and interface energies, are unchecked. The calculated gaps are 0.11 to 0.14 eV under the measured ones in Hara's thesis (Kyoto University). So these values are this method's, and aren't known to be a real contact's.", "properties": {}}, "notes": ["on this polar face the barrier is rough, as the potential's slope in the semiconductor's middle is followed in a straight line to the face", "every interface is clean and at 0 K; the search lets the outer 3 to 4 Å of each crystal mix, which for a reactive metal can take up most or all of the contact, as that may be only 11 Å thick", "the search is short and can miss the lowest arrangement, and the barriers have no image lowering or band bending", "the k-mesh is shifted to leave out the zone's centre, so states at a band's very edge aren't sampled; a negative barrier means that the Fermi level lies in the band, and its size is rough", "VASP supplied the band edges' small steps from the k-mesh to the true extrema, and the spin–orbit shift", "the search could add or remove outer atoms, so the element that meets the contact needn't be the one that usually ends this face"], "electron_barrier_eV": 0.89, "hole_barrier_eV": 2.01, "hse06_band_gap_eV": 2.91, "interface_energy_J_per_m2": 1.72, "interface_energy_with_no_reservoir_J_per_m2": 1.8, "values_are": "means over the cells", "cells_without_a_result": 0, "barrier_standard_error_eV": 0.19, "barrier_standard_error_is": "from the 0.27 eV by which such a contact's cells usually scatter", "chemical_potentials_against_the_elements_eV": {"Si": -0.36, "C": -0.36, "La": -0.94, "Zn": -0.23}, "cells": [{"contact_face": "(001)", "contact_strains_percent": [4.3, -2.0], "area_angstrom2": 32.8, "formula": "C32La6Si33Zn24", "electron_barrier_eV": 0.94, "hole_barrier_eV": 1.97, "interface_energy_J_per_m2": 1.56, "rough_electron_barrier_at_the_opposite_face_eV": 1.63, "k_mesh": [6, 6, 1], "largest_force_eV_per_angstrom": 0.119, "relaxation_settled": true, "thickest_mixed_layer_angstrom": 0.4, "contact_atoms": 30, "contact_atoms_over_3.6_angstrom_from_the_semiconductors": 19, "structure_from_the_learned_potential": {"lattice_angstrom": [[6.153, 0.0, 0.0], [-3.077, 5.329, 0.0], [-1.478, -0.501, 37.993]], "species": ["Zn", "Zn", "La", "Zn", "Zn", "La", "Zn", "Si", "Zn", "C", "C", "C", "C", "Si", "Si", "Si", "Si", "C", "C", "C", "C", "Si", "Si", "Si", "Si", "C", "C", "C", "C", "Si", "Si", "Si", "Si", "C", "C", "C", "C", "Si", "Si", "Si", "Si", "C", "C", "C", "C", "Si", "Si", "Si", "Si", "C", "C", "C", "C", "Si", "Si", "Si", "Si", "C", "C", "C", "C", "Si", "Si", "Si", "Si", "C", "C", "C", "C", "Si", "Si", "Si", "Si", "Zn", "Zn", "La", "Zn", "Zn", "Zn", "Zn", "Zn", "La", "Zn", "Zn", "Zn", "Zn", "Zn", "La", "Zn", "Zn", "Zn", "La", "Zn", "Zn", "Zn"], "cartesian_positions_angstrom": [[3.092, 4.785, -12.995], [2.932, 2.292, -12.983], [-0.095, 3.277, -12.803], [4.371, 0.689, -11.753], [1.635, 0.714, -11.397], [2.771, 3.621, -9.998], [-0.548, 4.199, -9.813], [-0.016, 1.81, -9.88], [3.92, 0.831, -9.44], [-1.542, 4.418, -7.889], [0.002, 1.776, -7.905], [1.501, 4.476, -7.867], [3.081, 1.78, -7.831], [0.004, 0.0, -7.275], [1.526, 2.674, -7.273], [-1.538, 2.669, -7.231], [-0.042, 5.321, -7.189], [0.003, -0.0, -5.362], [4.622, 2.661, -5.339], [3.065, -0.001, -5.315], [1.537, 2.667, -5.362], [1.538, 4.442, -4.727], [3.077, 1.779, -4.722], [-1.543, 4.437, -4.714], [0.004, 1.774, -4.723], [1.538, 4.441, -2.831], [3.077, 1.776, -2.831], [-1.538, 4.441, -2.831], [0.0, 1.776, -2.831], [0.0, 3.553, -2.204], [1.538, 0.888, -2.204], [3.077, 3.553, -2.204], [4.615, 0.888, -2.204], [0.0, 3.553, -0.317], [1.538, 0.888, -0.317], [3.077, 3.553, -0.317], [4.615, 0.888, -0.317], [0.0, 0.0, 0.314], [4.615, 2.664, 0.314], [3.077, 0.0, 0.314], [1.538, 2.664, 0.314], [0.0, 0.0, 2.206], [4.615, 2.664, 2.206], [3.077, 0.0, 2.206], [1.538, 2.664, 2.206], [0.0, 3.553, 2.831], [1.538, 0.888, 2.831], [3.077, 3.553, 2.831], [4.615, 0.888, 2.831], [-0.0, 3.553, 4.722], [1.538, 0.89, 4.73], [3.078, 3.552, 4.722], [4.615, 0.89, 4.727], [1.538, 4.439, 5.338], [3.078, 1.78, 5.349], [-1.538, 4.438, 5.343], [-0.001, 1.78, 5.349], [1.538, 4.437, 7.23], [-1.538, 4.436, 7.243], [-0.001, 1.783, 7.254], [3.078, 1.783, 7.253], [0.006, 5.329, 7.843], [3.071, 5.328, 7.844], [1.539, 2.671, 7.879], [4.615, 2.664, 7.882], [0.009, 5.327, 9.728], [3.062, 5.326, 9.729], [1.536, 2.669, 9.8], [4.613, 2.656, 9.837], [-1.539, 4.455, 10.35], [0.016, 1.763, 10.425], [3.058, 1.764, 10.426], [1.536, 4.441, 10.444], [0.267, 0.181, 12.314], [2.837, 0.174, 12.312], [-1.524, 2.692, 13.16], [1.552, 4.243, 13.298], [1.559, 1.89, 13.569], [0.162, 0.141, 14.892], [2.949, 0.141, 14.894], [-1.519, 3.897, 16.282], [1.562, 2.998, 16.325], [4.633, 1.408, 16.278], [0.195, 0.177, 17.73], [2.918, 0.176, 17.73], [1.558, 4.327, 19.214], [1.553, 1.742, 19.21], [-1.52, 2.709, 19.236], [0.188, 0.181, 20.708], [2.913, 0.176, 20.693], [-1.518, 3.921, 22.173], [1.552, 2.978, 22.098], [4.617, 1.392, 22.178], [0.179, 0.191, 23.586], [2.901, 0.205, 23.604]]}, "structure_relaxed_in_r2scan": {"lattice_angstrom": [[6.153, 0.0, 0.0], [-3.077, 5.329, 0.0], [-1.452, -0.503, 38.162]], "species": ["Zn", "Zn", "La", "Zn", "Zn", "La", "Zn", "Si", "Zn", "C", "C", "C", "C", "Si", "Si", "Si", "Si", "C", "C", "C", "C", "Si", "Si", "Si", "Si", "C", "C", "C", "C", "Si", "Si", "Si", "Si", "C", "C", "C", "C", "Si", "Si", "Si", "Si", "C", "C", "C", "C", "Si", "Si", "Si", "Si", "C", "C", "C", "C", "Si", "Si", "Si", "Si", "C", "C", "C", "C", "Si", "Si", "Si", "Si", "C", "C", "C", "C", "Si", "Si", "Si", "Si", "Zn", "Zn", "La", "Zn", "Zn", "Zn", "Zn", "Zn", "La", "Zn", "Zn", "Zn", "Zn", "Zn", "La", "Zn", "Zn", "Zn", "La", "Zn", "Zn", "Zn"], "cartesian_positions_angstrom": [[3.062, 4.757, -12.996], [2.919, 2.28, -13.022], [-0.11, 3.271, -12.84], [4.35, 0.696, -11.772], [1.628, 0.698, -11.42], [2.759, 3.613, -9.981], [-0.549, 4.208, -9.828], [-0.004, 1.817, -9.864], [3.949, 0.809, -9.44], [-1.541, 4.416, -7.894], [0.009, 1.776, -7.89], [1.505, 4.483, -7.862], [3.087, 1.783, -7.846], [0.011, 0.001, -7.266], [1.53, 2.674, -7.264], [-1.535, 2.671, -7.23], [-0.044, 5.325, -7.199], [0.005, 0.002, -5.352], [4.624, 2.662, -5.332], [3.066, 0.0, -5.318], [1.54, 2.668, -5.355], [1.539, 4.444, -4.729], [3.078, 1.778, -4.723], [-1.541, 4.438, -4.716], [0.005, 1.776, -4.723], [1.538, 4.441, -2.831], [3.077, 1.776, -2.831], [-1.538, 4.441, -2.831], [0.0, 1.776, -2.831], [0.0, 3.553, -2.204], [1.538, 0.888, -2.204], [3.077, 3.553, -2.204], [4.615, 0.888, -2.204], [0.0, 3.553, -0.317], [1.538, 0.888, -0.317], [3.077, 3.553, -0.317], [4.615, 0.888, -0.317], [0.0, 0.0, 0.314], [4.615, 2.664, 0.314], [3.077, 0.0, 0.314], [1.538, 2.664, 0.314], [0.0, 0.0, 2.206], [4.615, 2.664, 2.206], [3.077, 0.0, 2.206], [1.538, 2.664, 2.206], [0.0, 3.553, 2.831], [1.538, 0.888, 2.831], [3.077, 3.553, 2.831], [4.615, 0.888, 2.831], [-0.0, 3.552, 4.715], [1.539, 0.889, 4.724], [3.078, 3.553, 4.715], [4.616, 0.889, 4.721], [1.539, 4.437, 5.336], [3.078, 1.78, 5.345], [-1.538, 4.438, 5.339], [0.0, 1.78, 5.345], [1.54, 4.434, 7.216], [-1.537, 4.438, 7.227], [0.0, 1.782, 7.238], [3.079, 1.782, 7.237], [0.008, 5.328, 7.836], [3.072, 5.328, 7.837], [1.54, 2.668, 7.88], [4.616, 2.666, 7.872], [0.016, 5.323, 9.709], [3.067, 5.323, 9.71], [1.541, 2.663, 9.79], [4.618, 2.665, 9.806], [-1.535, 4.465, 10.352], [0.013, 1.76, 10.418], [3.069, 1.759, 10.416], [1.541, 4.439, 10.444], [0.232, 0.194, 12.312], [2.854, 0.188, 12.313], [-1.535, 2.695, 13.22], [1.545, 4.186, 13.251], [1.542, 1.836, 13.622], [0.102, 0.117, 14.876], [2.988, 0.129, 14.885], [-1.529, 3.951, 16.299], [1.543, 2.998, 16.327], [4.629, 1.455, 16.299], [0.158, 0.171, 17.756], [2.942, 0.168, 17.743], [1.556, 4.266, 19.25], [1.548, 1.696, 19.241], [-1.527, 2.706, 19.329], [0.157, 0.181, 20.738], [2.942, 0.182, 20.754], [-1.529, 3.999, 22.276], [1.549, 2.97, 22.163], [4.634, 1.447, 22.259], [0.153, 0.207, 23.735], [2.94, 0.234, 23.725]]}}, {"contact_face": "(130)", "contact_strains_percent": [2.0, -0.5], "area_angstrom2": 65.6, "formula": "C72La10Si72Zn37", "electron_barrier_eV": 0.85, "hole_barrier_eV": 2.06, "interface_energy_J_per_m2": 1.87, "rough_electron_barrier_at_the_opposite_face_eV": 1.61, "k_mesh": [4, 4, 1], "largest_force_eV_per_angstrom": 0.079, "relaxation_settled": true, "thickest_mixed_layer_angstrom": 0.0, "contact_atoms": 47, "contact_atoms_over_3.6_angstrom_from_the_semiconductors": 31, "structure_from_the_learned_potential": {"lattice_angstrom": [[6.153, 0.0, 0.0], [0.0, 10.658, 0.0], [-3.071, -2.986, 36.701]], "species": ["Zn", "La", "Zn", "Zn", "Zn", "Zn", "La", "Zn", "Zn", "La", "Zn", "Zn", "Zn", "C", "C", "C", "C", "C", "C", "C", "C", "Si", "Si", "Si", "Si", "Si", "Si", "Si", "Si", "C", "C", "C", "C", "C", "C", "C", "C", "Si", "Si", "Si", "Si", "Si", "Si", "Si", "Si", "C", "C", "C", "C", "C", "C", "C", "C", "Si", "Si", "Si", "Si", "Si", "Si", "Si", "Si", "C", "C", "C", "C", "C", "C", "C", "C", "Si", "Si", "Si", "Si", "Si", "Si", "Si", "Si", "C", "C", "C", "C", "C", "C", "C", "C", "Si", "Si", "Si", "Si", "Si", "Si", "Si", "Si", "C", "C", "C", "C", "C", "C", "C", "C", "Si", "Si", "Si", "Si", "Si", "Si", "Si", "Si", "C", "C", "C", "C", "C", "C", "C", "C", "Si", "Si", "Si", "Si", "Si", "Si", "Si", "Si", "C", "C", "C", "C", "C", "C", "C", "C", "Si", "Si", "Si", "Si", "Si", "Si", "Si", "Si", "Si", "C", "C", "C", "C", "C", "C", "C", "C", "Si", "Si", "Si", "Si", "Si", "Si", "Si", "La", "Zn", "Zn", "Zn", "Zn", "Zn", "Zn", "La", "Zn", "Zn", "Zn", "Zn", "Zn", "La", "Zn", "La", "Zn", "Zn", "Zn", "Zn", "Zn", "Zn", "La", "Zn", "Zn", "La", "Zn", "Zn", "Zn", "Zn", "Zn", "Zn", "La", "Zn"], "cartesian_positions_angstrom": [[4.613, 2.322, -14.515], [4.613, 5.977, -14.69], [0.222, 0.381, -14.513], [2.846, 0.386, -14.515], [4.609, 9.232, -14.17], [1.54, 5.406, -13.858], [1.537, 8.413, -12.603], [4.604, 0.674, -12.47], [4.597, 3.407, -12.239], [1.529, 2.471, -12.4], [3.137, 5.593, -11.959], [6.096, 5.577, -11.958], [4.612, 8.291, -11.929], [6.134, 8.864, -10.412], [3.101, 3.57, -10.412], [4.614, 0.879, -10.407], [3.093, 8.866, -10.41], [1.537, 0.926, -10.402], [6.128, 3.571, -10.413], [1.537, 6.235, -10.386], [4.613, 6.209, -10.322], [1.537, 9.812, -9.843], [3.094, 1.76, -9.791], [4.614, 9.788, -9.773], [1.538, 4.451, -9.788], [6.133, 1.76, -9.791], [0.007, 7.13, -9.74], [4.614, 4.434, -9.7], [3.066, 7.131, -9.738], [1.538, 9.766, -7.908], [3.08, 1.782, -7.882], [4.614, 9.773, -7.873], [1.538, 4.433, -7.885], [6.148, 1.781, -7.882], [0.002, 7.102, -7.854], [4.614, 4.436, -7.833], [3.073, 7.103, -7.853], [3.072, 0.001, -7.257], [0.002, 10.658, -7.257], [1.537, 2.657, -7.254], [1.537, 8.003, -7.241], [0.004, 5.325, -7.23], [4.614, 8.0, -7.236], [4.614, 2.655, -7.231], [3.07, 5.326, -7.23], [0.001, -0.001, -5.353], [3.073, -0.001, -5.353], [1.537, 2.664, -5.351], [0.002, 5.328, -5.338], [4.614, 2.661, -5.338], [3.073, 5.328, -5.338], [1.537, 7.998, -5.344], [4.614, 7.994, -5.341], [4.614, 9.772, -4.726], [1.537, 9.772, -4.724], [6.154, 1.774, -4.724], [4.614, 4.439, -4.721], [3.074, 1.774, -4.724], [1.538, 4.437, -4.72], [6.154, 7.107, -4.721], [3.075, 7.107, -4.721], [4.615, 9.77, -2.831], [1.538, 9.77, -2.831], [6.153, 1.776, -2.831], [4.615, 4.441, -2.831], [3.077, 1.776, -2.831], [1.538, 4.441, -2.831], [6.153, 7.105, -2.831], [3.077, 7.105, -2.831], [3.077, 8.882, -2.204], [6.153, 8.882, -2.204], [4.615, 0.888, -2.204], [3.077, 3.553, -2.204], [1.538, 0.888, -2.204], [6.153, 3.553, -2.204], [4.615, 6.217, -2.204], [1.538, 6.217, -2.204], [3.077, 8.882, -0.317], [6.153, 8.882, -0.317], [4.615, 0.888, -0.317], [3.077, 3.553, -0.317], [1.538, 0.888, -0.317], [6.153, 3.553, -0.317], [4.615, 6.217, -0.317], [1.538, 6.217, -0.317], [0.0, 0.0, 0.314], [3.077, 0.0, 0.314], [1.538, 2.664, 0.314], [0.0, 5.329, 0.314], [4.615, 2.664, 0.314], [3.077, 5.329, 0.314], [1.538, 7.993, 0.314], [4.615, 7.993, 0.314], [0.0, 0.0, 2.206], [3.077, 0.0, 2.206], [1.538, 2.664, 2.206], [0.0, 5.329, 2.206], [4.615, 2.664, 2.206], [3.077, 5.329, 2.206], [1.538, 7.993, 2.206], [4.615, 7.993, 2.206], [3.077, 8.882, 2.831], [6.153, 8.882, 2.831], [4.615, 0.888, 2.831], [3.077, 3.553, 2.831], [1.538, 0.888, 2.831], [6.153, 3.553, 2.831], [4.615, 6.217, 2.831], [1.538, 6.217, 2.831], [3.076, 8.884, 4.724], [6.154, 8.885, 4.724], [4.615, 0.893, 4.725], [3.082, 3.556, 4.746], [1.538, 0.885, 4.723], [6.148, 3.556, 4.746], [4.615, 6.213, 4.748], [1.539, 6.216, 4.723], [4.615, 9.776, 5.338], [1.538, 9.766, 5.347], [6.159, 1.77, 5.339], [4.615, 4.441, 5.363], [3.071, 1.769, 5.339], [1.538, 4.442, 5.337], [6.162, 7.113, 5.334], [3.069, 7.113, 5.334], [0.014, 7.122, 7.229], [3.064, 7.122, 7.23], [4.615, 9.784, 7.232], [3.055, 1.767, 7.232], [0.022, 1.767, 7.232], [1.538, 4.433, 7.238], [1.539, 9.763, 7.252], [4.614, 4.438, 7.392], [4.615, 8.005, 7.82], [3.006, 5.381, 7.843], [0.07, 5.381, 7.844], [3.067, 10.656, 7.866], [4.615, 2.549, 7.833], [0.011, 10.656, 7.866], [1.539, 8.006, 7.897], [1.538, 2.659, 7.911], [4.614, 4.406, 9.563], [4.614, 7.997, 9.673], [0.011, 0.025, 9.763], [3.062, 0.025, 9.764], [4.613, 2.609, 9.746], [0.021, 5.339, 9.777], [3.054, 5.338, 9.777], [1.536, 2.674, 9.808], [1.538, 7.964, 9.836], [4.614, 9.761, 10.283], [1.538, 9.759, 10.425], [6.1, 7.125, 10.446], [3.131, 7.124, 10.447], [0.004, 1.802, 10.512], [3.069, 1.803, 10.514], [1.538, 4.419, 10.533], [4.616, 4.907, 12.422], [3.232, 10.337, 12.367], [6.003, 10.34, 12.368], [4.623, 8.097, 12.439], [1.541, 4.239, 13.03], [6.141, 2.108, 13.087], [3.1, 2.106, 13.09], [1.542, 7.743, 13.17], [1.543, 0.316, 14.064], [4.617, 7.092, 14.667], [0.17, 5.252, 14.991], [2.916, 5.248, 14.992], [4.619, 3.121, 14.997], [4.621, 10.356, 15.152], [1.539, 9.711, 16.098], [1.546, 2.603, 16.038], [0.162, 7.67, 16.353], [2.921, 7.672, 16.357], [1.543, 5.705, 17.047], [4.617, 2.018, 17.306], [2.949, 10.756, 17.884], [6.29, 10.762, 17.884], [4.62, 5.196, 17.81], [4.621, 8.745, 17.954], [1.539, 4.672, 19.218], [1.541, 8.029, 19.312], [0.202, 2.511, 19.076], [2.881, 2.513, 19.08], [1.544, 0.508, 19.968], [4.616, 7.571, 20.074], [3.285, 5.602, 20.859], [5.945, 5.605, 20.86], [4.62, 10.771, 20.553], [4.619, 3.453, 20.668]]}, "structure_relaxed_in_r2scan": {"lattice_angstrom": [[6.153, 0.0, 0.0], [0.0, 10.658, 0.0], [-3.072, -3.024, 36.953]], "species": ["Zn", "La", "Zn", "Zn", "Zn", "Zn", "La", "Zn", "Zn", "La", "Zn", "Zn", "Zn", "C", "C", "C", "C", "C", "C", "C", "C", "Si", "Si", "Si", "Si", "Si", "Si", "Si", "Si", "C", "C", "C", "C", "C", "C", "C", "C", "Si", "Si", "Si", "Si", "Si", "Si", "Si", "Si", "C", "C", "C", "C", "C", "C", "C", "C", "Si", "Si", "Si", "Si", "Si", "Si", "Si", "Si", "C", "C", "C", "C", "C", "C", "C", "C", "Si", "Si", "Si", "Si", "Si", "Si", "Si", "Si", "C", "C", "C", "C", "C", "C", "C", "C", "Si", "Si", "Si", "Si", "Si", "Si", "Si", "Si", "C", "C", "C", "C", "C", "C", "C", "C", "Si", "Si", "Si", "Si", "Si", "Si", "Si", "Si", "C", "C", "C", "C", "C", "C", "C", "C", "Si", "Si", "Si", "Si", "Si", "Si", "Si", "Si", "C", "C", "C", "C", "C", "C", "C", "C", "Si", "Si", "Si", "Si", "Si", "Si", "Si", "Si", "Si", "C", "C", "C", "C", "C", "C", "C", "C", "Si", "Si", "Si", "Si", "Si", "Si", "Si", "La", "Zn", "Zn", "Zn", "Zn", "Zn", "Zn", "La", "Zn", "Zn", "Zn", "Zn", "Zn", "La", "Zn", "La", "Zn", "Zn", "Zn", "Zn", "Zn", "Zn", "La", "Zn", "Zn", "La", "Zn", "Zn", "Zn", "Zn", "Zn", "Zn", "La", "Zn"], "cartesian_positions_angstrom": [[4.614, 2.432, -14.547], [4.615, 6.13, -14.731], [0.21, 0.512, -14.57], [2.865, 0.512, -14.571], [4.614, 9.378, -14.181], [1.538, 5.7, -13.879], [1.536, 8.746, -12.593], [4.614, 0.729, -12.5], [4.612, 3.46, -12.23], [1.537, 2.502, -12.381], [3.132, 5.727, -11.978], [6.097, 5.724, -11.977], [4.613, 8.336, -11.946], [6.133, 8.864, -10.412], [3.102, 3.554, -10.435], [4.614, 0.873, -10.419], [3.096, 8.864, -10.412], [1.538, 0.898, -10.426], [6.128, 3.554, -10.435], [1.538, 6.224, -10.389], [4.614, 6.198, -10.333], [1.538, 9.809, -9.8], [3.097, 1.746, -9.796], [4.615, 9.792, -9.773], [1.538, 4.446, -9.792], [6.132, 1.745, -9.796], [0.011, 7.132, -9.735], [4.615, 4.421, -9.718], [3.065, 7.132, -9.734], [1.538, 9.764, -7.891], [3.079, 1.776, -7.886], [4.615, 9.771, -7.871], [1.538, 4.43, -7.887], [6.15, 1.776, -7.886], [0.001, 7.101, -7.852], [4.615, 4.432, -7.845], [3.075, 7.101, -7.852], [3.076, 0.001, -7.252], [-0.0, 10.659, -7.253], [1.538, 2.656, -7.256], [1.538, 7.997, -7.235], [0.003, 5.323, -7.237], [4.615, 7.998, -7.235], [4.615, 2.654, -7.239], [3.073, 5.323, -7.236], [0.002, 0.001, -5.351], [3.075, 0.001, -5.35], [1.538, 2.664, -5.352], [0.002, 5.328, -5.343], [4.615, 2.661, -5.343], [3.074, 5.328, -5.342], [1.538, 7.997, -5.341], [4.615, 7.995, -5.34], [4.615, 9.771, -4.725], [1.538, 9.772, -4.722], [6.154, 1.774, -4.724], [4.615, 4.438, -4.723], [3.075, 1.775, -4.724], [1.538, 4.437, -4.721], [6.154, 7.105, -4.721], [3.076, 7.105, -4.721], [4.615, 9.77, -2.831], [1.538, 9.77, -2.831], [6.153, 1.776, -2.831], [4.615, 4.441, -2.831], [3.077, 1.776, -2.831], [1.538, 4.441, -2.831], [6.153, 7.105, -2.831], [3.077, 7.105, -2.831], [3.077, 8.882, -2.204], [6.153, 8.882, -2.204], [4.615, 0.888, -2.204], [3.077, 3.553, -2.204], [1.538, 0.888, -2.204], [6.153, 3.553, -2.204], [4.615, 6.217, -2.204], [1.538, 6.217, -2.204], [3.077, 8.882, -0.317], [6.153, 8.882, -0.317], [4.615, 0.888, -0.317], [3.077, 3.553, -0.317], [1.538, 0.888, -0.317], [6.153, 3.553, -0.317], [4.615, 6.217, -0.317], [1.538, 6.217, -0.317], [0.0, 0.0, 0.314], [3.077, 0.0, 0.314], [1.538, 2.664, 0.314], [0.0, 5.329, 0.314], [4.615, 2.664, 0.314], [3.077, 5.329, 0.314], [1.538, 7.993, 0.314], [4.615, 7.993, 0.314], [0.0, 0.0, 2.206], [3.077, 0.0, 2.206], [1.538, 2.664, 2.206], [0.0, 5.329, 2.206], [4.615, 2.664, 2.206], [3.077, 5.329, 2.206], [1.538, 7.993, 2.206], [4.615, 7.993, 2.206], [3.077, 8.882, 2.831], [6.153, 8.882, 2.831], [4.615, 0.888, 2.831], [3.077, 3.553, 2.831], [1.538, 0.888, 2.831], [6.153, 3.553, 2.831], [4.615, 6.217, 2.831], [1.538, 6.217, 2.831], [3.077, 8.874, 4.722], [6.153, 8.874, 4.722], [4.615, 0.888, 4.719], [3.076, 3.55, 4.728], [1.538, 0.878, 4.716], [6.154, 3.55, 4.728], [4.615, 6.212, 4.728], [1.538, 6.209, 4.723], [4.615, 9.77, 5.335], [1.538, 9.758, 5.342], [6.161, 1.772, 5.339], [4.615, 4.438, 5.356], [3.069, 1.772, 5.338], [1.538, 4.437, 5.36], [6.158, 7.097, 5.346], [3.072, 7.097, 5.346], [0.006, 7.091, 7.24], [3.071, 7.091, 7.24], [4.615, 9.769, 7.224], [3.06, 1.766, 7.224], [0.017, 1.765, 7.224], [1.538, 4.433, 7.271], [1.539, 9.748, 7.238], [4.615, 4.424, 7.263], [4.615, 7.984, 7.827], [3.072, 5.326, 7.893], [0.005, 5.326, 7.893], [3.068, 10.655, 7.845], [4.615, 2.612, 7.83], [0.009, 10.655, 7.845], [1.539, 7.976, 7.891], [1.539, 2.657, 7.909], [4.615, 4.304, 10.174], [4.615, 7.988, 9.688], [0.017, 0.002, 9.746], [3.06, 0.002, 9.746], [4.615, 2.554, 9.706], [-0.003, 5.315, 9.827], [3.08, 5.315, 9.826], [1.539, 2.664, 9.822], [1.539, 7.961, 9.821], [4.615, 9.754, 10.279], [1.539, 9.745, 10.418], [6.11, 7.123, 10.47], [3.121, 7.123, 10.47], [0.002, 1.78, 10.478], [3.076, 1.78, 10.478], [1.539, 4.424, 10.56], [4.619, 5.312, 12.707], [3.196, 10.508, 12.354], [6.04, 10.507, 12.354], [4.618, 8.389, 12.504], [1.541, 4.362, 13.108], [6.06, 2.268, 13.066], [3.175, 2.268, 13.065], [1.541, 7.919, 13.318], [1.542, 0.474, 14.081], [4.618, 7.343, 14.782], [0.202, 5.428, 15.187], [2.881, 5.428, 15.188], [4.618, 3.263, 15.121], [4.618, 10.449, 15.274], [1.542, 9.846, 16.201], [1.541, 2.724, 16.15], [0.174, 7.772, 16.501], [2.909, 7.772, 16.502], [1.541, 5.809, 17.271], [4.618, 2.023, 17.473], [2.924, 10.844, 18.041], [6.313, 10.844, 18.042], [4.618, 5.226, 17.974], [4.619, 8.824, 18.125], [1.542, 4.684, 19.408], [1.542, 8.1, 19.484], [0.183, 2.523, 19.274], [2.901, 2.523, 19.274], [1.542, 0.578, 20.162], [4.618, 7.659, 20.297], [3.273, 5.698, 21.044], [5.964, 5.698, 21.045], [4.619, 10.792, 20.807], [4.619, 3.553, 20.825]]}}], "notes_on_the_results": {"notes": ["the search could add or remove atoms at the chemical potentials given, as if from a reservoir, and the interface energy includes what that gained; had the two crystals been their only source, with pure elements left over, the same cells would give 1.80 J/m², or less if those elements reacted in turn"]}, "run_times": ["structure search with the learned potential PET-MAD, 2 runs (95 to 191 atoms): 388 to 606 s each on 16 vCPUs (AMD EPYC, Intel Xeon).", "r²SCAN relaxation in our DFT code, 2 runs (95 to 191 atoms): 158 to 420 s each on 16 vCPUs (Intel Xeon).", "r²SCAN single point in our DFT code (95 atoms): 375 s on 16 vCPUs (Intel Xeon).", "r²SCAN single point in our DFT code (191 atoms): 207 s on 16 vCPUs (Intel Xeon)."]}